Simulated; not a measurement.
{"formula": "CoRe2O8", "space_group": "P-3m1", "property": "magnetic ordering temperature, exchange couplings and magnons", "method": {"name": "r²SCAN+U+rVV10 (U = 2.3 eV on Co) fit to collinear orders' energies, with a classical Monte Carlo", "program": "The DFT code and UppASD 6.0.2", "known_error": "On oxides and fluorides with a U it was mostly too low, and came within a quarter of the measured ordering temperature for 7 of 9 in our first test but only 1 of 11 in a second, where it gave 0.1 to 2 times the measured one, and it was far too high for a ferromagnetic iodide."}, "notes": ["These values belong to the calculated collinear order, which may well not be the real one, and another order would have others.", "The couplings are from the energies of collinear orders, with the relaxed crystal held. 6 runs were made, in cells of up to 22 atoms. The k-meshes have 36 points.", "They are fitted to E = −Σ J e·e over pairs of unit vectors, so a positive J favours parallel spins. There are 3 couplings, out to 8.2 Å, which take in those of longer bonds. They have as many terms as there are energies, so nothing tests the fit.", "The model leaves out anisotropy, which can hold a collinear order against a small gain.", "The Curie–Weiss temperature is much rougher than an ordering temperature, and can have the wrong sign where couplings compete.", "A coupling's neighbours are the number of such pairs that an atom of its first site has, on average.", "With the same couplings, quantum spins S would have mean-field and Curie–Weiss temperatures (S + 1)/S times as large as these classical ones.", "With a U the couplings and magnons may still be too strong. Classical spins order too low, which can hide that in the temperature.", "The values leave out spin–orbit coupling.", "The remaining notes are on the crystal's structure and ground state.", "In our tests on oxides, the gap in r²SCAN with a U missed measured ones by 0.5 eV on average, and was about as often too wide as too narrow.", "r²SCAN+U+rVV10 can choose the wrong magnetic order, or give one to a crystal that really has none."], "caution": "Some of these results are doubtful; see the notes after them.", "structure": {"cell": {"a": 5.749, "c": 5.901}, "sites": [["Co", "1a", 0, 0, 0], ["Re", "2d", "1/3", "2/3", 0.291], ["O", "2d", "1/3", "2/3", 0.581], ["O", "6i", 0.1692, 0.8308, 0.195]], "relaxed_in": "r²SCAN+U+rVV10 (U = 2.3 eV on Co)", "starting_structure": "a calculated one from the Materials Project"}, "values": {"curie_temperature_K": null, "mean_field_temperature_K": null, "curie_weiss_temperature_K": 15, "model_keeps_the_order": false, "magnon_bandwidth_meV": null, "mean_spins_with_what_they_induce_μB": {"Co": 3.0}, "chief_couplings": [{"pair": "Co–Co", "distance_Å": 5.75, "neighbours": 6, "J_meV": 0.64}, {"pair": "Co–Co", "distance_Å": 5.9, "neighbours": 2, "J_meV": 0.0}, {"pair": "Co–Co", "distance_Å": 8.24, "neighbours": 12, "J_meV": 0.0}]}, "ground_state": {"method": "r²SCAN+U+rVV10", "program": "dft", "energy_above_hull_meV_per_atom": 0, "magnetic_order": "ferromagnetic", "kind_of_order_is_decided_in_this_method": false}, "notes_on_the_results": {"notes": ["All of one atom's couplings add up to: Co +3.80 meV.", "Cooled in UppASD, the model ends in another collinear order, 0.03 meV per spin below this order. That gain is 1.3% of the cooled state's energy. In that state the Co–Co pairs at 5.90 Å that are parallel in this order have a mean cosine of −1.00, and the Co–Co pairs at 8.24 Å that are parallel in this order have a mean cosine of −1.00.", "In a classical Monte Carlo (UppASD) the cooled state orders at 8.2 K, against 15 K in mean field. Since that state isn't the collinear order that was calculated, neither of its temperatures is given as a value. In one direction its order has next to no stiffness, since its layers or chains are hardly coupled or since couplings cancel, and a lone layer or chain of such spins never quite orders. So the Monte Carlo's figure is only an estimate: the temperature at which the order spreads across the finite sample that was simulated, or across one of its layers. Whether and where the real crystal orders would depend on its anisotropy and on quantum fluctuations, which are left out.", "The remaining notes are on the crystal's structure and ground state.", "The magnetic order is undecided, since the lowest states are too close to rank with confidence.", "The gap depends on the order: in r²SCAN+U+rVV10 and on the same k-points, another state, with opposed spins and no net moment, has a gap that is 0.07 eV wider."]}, "run_times": {"this_property": ["r²SCAN+U+rVV10 single point, 4 runs (22 atoms, 36 k-points, spin-polarised): 11 to 12 s each on 16 vCPUs (AMD EPYC), summing to 46 s.", "r²SCAN+U+rVV10 single point, 2 runs (22 atoms, 36 k-points, spin-polarised): 12 to 13 s each on 4 vCPUs (AMD EPYC).", "UppASD, classical Heisenberg Monte Carlo temperature scan with the model's ground state (1 spin and 10 couplings per cell, supercells of some thousands of spins): 1.7 min on 16 vCPUs (AMD EPYC).", "Together these used 41 vCPU-minutes."]}}